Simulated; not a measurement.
{"material": "CoSi₂ on H-terminated diamond(110)", "family": "contacts to diamond", "design": {"semiconductor": "diamond", "face": "(110)", "contact": "CoSi2", "termination": "H"}, "name": "CoSi₂ on H-terminated diamond(110)", "semiconductor": "diamond", "semiconductor_face": "(110)", "contact": "CoSi2", "contact_structure": "fluorite type", "contact_space_group": "Fm-3m", "spin": "none, so any magnetic order is left out", "terminating_element": "H", "segregated_element": null, "method": "Periodic cells of alternating semiconductor and contact, each with two interfaces and its own orientation of the contact, which takes the strain. The learned potential PET-MAD chose each cell's endings and arrangement. Our DFT code then relaxed all but the semiconductor's middle in r²SCAN (PAW, 480 eV). A barrier joins r²SCAN's Fermi level to the bulk's HSE06 band edges through the electrostatic potential in that middle, with spin–orbit coupling in the valence edge. It and the interface energy are means of the cell's two interfaces. The interface energy is against the bulk semiconductor and the strained contact, whose strain energy is the learned potential's, at the chemical potentials given, which are in the middle of any range that is left free, and against the pure element for any added atoms. That with no reservoir has each cell at the potentials that favour it least, of those that the two crystals allow. A relaxation has settled once its forces are under 0.12 eV/Å and the next step promises under 0.03 eV, or once they are under 0.35 eV/Å and two steps have gained under 0.03 eV.", "check_against_measurements": {"summary": "This method failed its comparison with measurements on such contacts. Against published hole barriers of 38 contacts on bare or terminated diamond, it was 0.62 eV off (root mean square), and 0.31 eV too high on average. The difference between two contacts or terminations was 0.66 eV off, which ties with the 0.67 eV of predicting none. Compounds and interface energies are unchecked. That comparison came before terminated faces were made to keep their order, and a rerun of most of those cases was no better. The calculated gap is 5.30 eV, against a measured 5.47 (as quoted by Baumann and Nemanich, Journal of Applied Physics 83, 2072, 1998). So these values are this method's, and aren't known to be a real contact's.", "properties": {}}, "notes": ["every interface is clean and at 0 K; the search lets the outer 3 to 4 Å of each crystal mix, which for a reactive metal can take up most or all of the contact, as that may be only 11 Å thick", "the search is short and can miss the lowest arrangement, and the barriers have no image lowering or band bending", "the k-mesh is shifted to leave out the zone's centre, so states at a band's very edge aren't sampled; a negative barrier means that the Fermi level lies in the band, and its size is rough", "VASP supplied the band edges' small steps from the k-mesh to the true extrema, and the spin–orbit shift", "each face has one terminating atom for each of its outer atoms, and the search favoured arrangements that keep that layer on it under the contact"], "caution": "Some of these results are doubtful; see the notes after them.", "electron_barrier_eV": 4.78, "hole_barrier_eV": 0.51, "hse06_band_gap_eV": 5.3, "interface_energy_J_per_m2": 1.36, "interface_energy_with_no_reservoir_J_per_m2": 1.41, "values_are": "means over the cells", "cells_without_a_result": 0, "barrier_standard_error_eV": 0.07, "barrier_standard_error_is": "from these cells' scatter", "chemical_potentials_against_the_elements_eV": {"C": 0.0, "Co": -0.62, "Si": -0.31}, "cells": [{"contact_face": "(311)", "contact_strains_percent": [1.0, -5.3], "area_angstrom2": 44.8, "formula": "C150H20Co15Si30", "electron_barrier_eV": 4.87, "hole_barrier_eV": 0.42, "interface_energy_J_per_m2": 1.29, "k_mesh": [4, 4, 1], "largest_force_eV_per_angstrom": 0.29, "relaxation_settled": true, "thickest_mixed_layer_angstrom": 0.0, "contact_atoms": 45, "contact_atoms_over_3.6_angstrom_from_the_semiconductors": 44, "structure_from_the_learned_potential": {"lattice_angstrom": [[-5.035, 3.561, 0.0], [-2.518, -7.121, 0.0], [-0.482, -0.941, 36.088]], "species": ["Co", "Co", "Si", "Si", "Si", "Si", "Co", "Co", "Si", "Si", "Si", "Si", "Co", "H", "H", "H", "H", "H", "H", "H", "H", "H", "H", "C", "C", "C", "C", "C", "C", "C", "C", "C", "C", "C", "C", "C", "C", "C", "C", "C", "C", "C", "C", "C", "C", "C", "C", "C", "C", "C", "C", "C", "C", "C", "C", "C", "C", "C", "C", "C", "C", "C", "C", "C", "C", "C", "C", "C", "C", "C", "C", "C", "C", "C", "C", "C", "C", "C", "C", "C", "C", "C", "C", "C", "C", "C", "C", "C", "C", "C", "C", "C", "C", "C", "C", "C", "C", "C", "C", "C", "C", "C", "C", "C", "C", "C", "C", "C", "C", "C", "C", "C", "C", "C", "C", "C", "C", "C", "C", "C", "C", "C", "C", "C", "C", "C", "C", "C", "C", "C", "C", "C", "C", "C", "C", "C", "C", "C", "C", "C", "C", "C", "C", "C", "C", "C", "C", "C", "C", "C", "C", "C", "C", "C", "C", "C", "C", "C", "C", "C", "C", "C", "C", "C", "C", "C", "C", "C", "C", "C", "C", "C", "C", "H", "H", "H", "H", "H", "H", "H", "H", "H", "H", "Si", "Si", "Co", "Co", "Si", "Si", "Si", "Si", "Co", "Co", "Si", "Si", "Si", "Si", "Co", "Co", "Si", "Si", "Si", "Si", "Co", "Co", "Si", "Si", "Si", "Si", "Co", "Co", "Si", "Si", "Si", "Si"], "cartesian_positions_angstrom": [[-4.854, -1.98, -14.408], [-3.584, 1.541, -14.384], [-0.69, -1.362, -14.122], [-1.965, -4.911, -14.106], [-6.038, -3.582, -13.238], [-4.773, -0.032, -13.196], [-1.884, -2.939, -12.878], [-3.15, -6.524, -12.895], [-3.984, -2.239, -12.292], [-2.736, 1.28, -12.263], [-1.735, -1.004, -11.872], [-3.081, -4.542, -11.847], [-5.115, -3.863, -11.249], [-5.032, -4.143, -9.08], [-3.766, 1.456, -9.07], [-3.781, -5.666, -9.077], [-5.044, 2.985, -9.068], [-2.522, -0.574, -9.062], [-3.77, -2.095, -9.066], [-5.036, -0.578, -9.063], [-1.262, -2.099, -9.069], [-6.302, -2.089, -9.068], [-2.523, -4.137, -9.063], [-2.526, -7.104, -8.15], [-3.777, 0.87, -8.148], [-1.259, -2.689, -8.15], [-5.036, 0.018, -8.146], [-2.52, 0.019, -8.144], [-6.303, -2.688, -8.152], [-3.773, -2.688, -8.148], [-5.038, -3.533, -8.144], [-1.264, 0.872, -8.153], [-2.516, -3.543, -8.145], [-3.779, 1.779, -6.92], [-5.036, -4.459, -6.923], [-2.52, -0.895, -6.918], [-1.26, -1.778, -6.92], [-5.036, 2.665, -6.921], [-3.777, -5.343, -6.921], [-6.297, -1.778, -6.92], [-5.039, -0.893, -6.918], [-3.78, -1.778, -6.916], [-2.522, -4.455, -6.918], [-2.518, -7.124, -5.664], [-3.777, 0.891, -5.661], [-6.297, -2.669, -5.661], [-5.039, -3.562, -5.663], [-1.262, -2.668, -5.661], [-3.78, -2.671, -5.66], [-1.259, 0.891, -5.662], [-2.521, -3.562, -5.661], [-2.518, -0.002, -5.663], [-5.037, -0.0, -5.664], [-5.038, -4.452, -4.407], [-2.52, -4.45, -4.404], [-3.779, 1.781, -4.404], [-5.037, 2.671, -4.405], [-6.295, -1.778, -4.404], [-1.26, -1.779, -4.403], [-3.778, -5.34, -4.405], [-3.777, -1.779, -4.405], [-2.518, -0.889, -4.405], [-5.035, -0.888, -4.406], [-2.518, 0.0, -3.147], [-3.777, -2.67, -3.147], [-5.036, -3.561, -3.147], [-3.777, 0.89, -3.147], [0.0, 0.0, -3.147], [-1.259, -2.67, -3.147], [-2.518, -3.561, -3.147], [-1.259, 0.89, -3.147], [-5.036, 0.0, -3.147], [-6.294, -2.67, -3.147], [-3.777, -5.341, -1.888], [-2.518, -0.89, -1.888], [-3.777, -1.78, -1.888], [-5.036, -4.451, -1.888], [-6.294, -1.78, -1.888], [-5.036, 2.67, -1.888], [-1.259, -1.78, -1.888], [-2.518, -4.451, -1.888], [-3.777, 1.78, -1.888], [-5.036, -0.89, -1.888], [-2.518, -3.561, -0.629], [-1.259, 0.89, -0.629], [-2.518, 0.0, -0.629], [-3.777, -2.67, -0.629], [-5.036, 0.0, -0.629], [-6.294, -2.67, -0.629], [0.0, 0.0, -0.629], [-1.259, -2.67, -0.629], [-5.036, -3.561, -0.629], [-3.777, 0.89, -0.629], [-1.259, -1.78, 0.629], [-2.518, -4.451, 0.629], [-3.777, -5.341, 0.629], [-2.518, -0.89, 0.629], [-3.777, 1.78, 0.629], [-5.036, -0.89, 0.629], [-6.294, -1.78, 0.629], [-5.036, 2.67, 0.629], [-3.777, -1.78, 0.629], [-5.036, -4.451, 0.629], [0.0, 0.0, 1.888], [-1.259, -2.67, 1.888], [-2.518, -3.561, 1.888], [-1.259, 0.89, 1.888], [-5.036, -3.561, 1.888], [-3.777, 0.89, 1.888], [-5.036, 0.0, 1.888], [-6.294, -2.67, 1.888], [-2.518, 0.0, 1.888], [-3.777, -2.67, 1.888], [-6.294, -1.78, 3.147], [-5.036, 2.67, 3.147], [-1.259, -1.78, 3.147], [-2.518, -4.451, 3.147], [-3.777, -1.78, 3.147], [-5.036, -4.451, 3.147], [-3.777, 1.78, 3.147], [-5.036, -0.89, 3.147], [-3.777, -5.341, 3.147], [-2.518, -0.89, 3.147], [-1.258, -2.671, 4.408], [-5.036, -0.002, 4.406], [-6.294, -2.672, 4.408], [-2.517, -0.002, 4.408], [-3.777, 0.888, 4.407], [-5.035, -3.562, 4.406], [-2.518, -3.561, 4.407], [-3.777, -2.67, 4.406], [-2.518, -7.122, 4.407], [-3.777, -6.231, 4.406], [-5.036, -0.889, 5.665], [-6.295, -1.78, 5.663], [-1.258, -1.781, 5.664], [-3.776, 1.781, 5.664], [-3.776, -1.78, 5.666], [-2.516, -0.889, 5.666], [-5.035, -4.449, 5.665], [-2.518, -4.449, 5.665], [-5.035, 2.671, 5.664], [-3.776, -5.341, 5.664], [-3.775, -2.67, 6.922], [-6.294, -2.669, 6.918], [-3.777, 0.893, 6.921], [-2.516, -3.562, 6.922], [-1.257, -2.67, 6.919], [-7.552, -3.564, 6.922], [-2.519, 0.001, 6.921], [-5.034, -3.562, 6.923], [-1.258, 0.891, 6.92], [-5.034, -0.001, 6.922], [-6.291, -1.778, 8.177], [-1.259, -1.777, 8.178], [-5.034, 2.665, 8.181], [-2.516, -4.455, 8.18], [-2.518, -0.892, 8.18], [-5.03, -4.455, 8.182], [-3.773, 1.784, 8.182], [-3.776, -1.779, 8.18], [-5.032, -0.894, 8.181], [-3.773, -5.34, 8.18], [-1.257, -2.689, 9.402], [-6.292, -2.689, 9.404], [-2.515, -7.103, 9.408], [-2.516, -3.54, 9.408], [-5.032, -3.54, 9.409], [-5.035, 0.016, 9.412], [-3.774, -2.688, 9.409], [-1.256, 0.872, 9.409], [-2.515, 0.019, 9.412], [-3.775, 0.873, 9.414], [-1.257, -2.089, 10.313], [-6.291, -2.094, 10.319], [-5.026, 2.984, 10.325], [-3.771, -2.091, 10.325], [-2.513, -0.576, 10.331], [-3.771, -5.651, 10.325], [-3.775, 1.468, 10.331], [-5.035, -4.138, 10.325], [-5.038, -0.583, 10.327], [-2.515, -4.131, 10.327], [-5.65, 1.141, 13.154], [-6.907, -2.421, 13.152], [-3.989, -5.367, 13.254], [-2.732, -1.804, 13.258], [-4.878, -1.131, 13.759], [-6.135, -4.691, 13.753], [-2.588, 0.142, 14.295], [-3.848, -3.42, 14.291], [-4.648, 0.785, 15.193], [-5.908, -2.779, 15.194], [-1.85, -2.093, 15.346], [-3.108, -5.654, 15.344], [-4.714, 2.796, 16.303], [-5.976, -0.762, 16.297], [-3.177, -3.642, 16.47], [-1.911, -0.085, 16.474], [-3.952, 0.57, 17.313], [-5.214, -2.991, 17.315], [-2.985, -1.713, 17.756], [-4.238, -5.276, 17.746], [-6.335, -4.603, 18.449], [-5.089, -1.036, 18.431], [-2.208, -3.961, 18.667], [-0.941, -0.4, 18.671], [-6.278, -2.625, 19.609], [-5.005, 0.928, 19.617], [-2.12, -1.996, 19.86], [-3.399, -5.548, 19.862], [-5.481, -4.886, 20.538], [-4.214, -1.326, 20.511], [-1.972, -0.049, 21.091], [-3.237, -3.601, 21.103]]}, "structure_relaxed_in_r2scan": {"lattice_angstrom": [[-5.035, 3.561, 0.0], [-2.518, -7.121, 0.0], [-0.44, -0.93, 35.985]], "species": ["Co", "Co", "Si", "Si", "Si", "Si", "Co", "Co", "Si", "Si", "Si", "Si", "Co", "H", "H", "H", "H", "H", "H", "H", "H", "H", "H", "C", "C", "C", "C", "C", "C", "C", "C", "C", "C", "C", "C", "C", "C", "C", "C", "C", "C", "C", "C", "C", "C", "C", "C", "C", "C", "C", "C", "C", "C", "C", "C", "C", "C", "C", "C", "C", "C", "C", "C", "C", "C", "C", "C", "C", "C", "C", "C", "C", "C", "C", "C", "C", "C", "C", "C", "C", "C", "C", "C", "C", "C", "C", "C", "C", "C", "C", "C", "C", "C", "C", "C", "C", "C", "C", "C", "C", "C", "C", "C", "C", "C", "C", "C", "C", "C", "C", "C", "C", "C", "C", "C", "C", "C", "C", "C", "C", "C", "C", "C", "C", "C", "C", "C", "C", "C", "C", "C", "C", "C", "C", "C", "C", "C", "C", "C", "C", "C", "C", "C", "C", "C", "C", "C", "C", "C", "C", "C", "C", "C", "C", "C", "C", "C", "C", "C", "C", "C", "C", "C", "C", "C", "C", "C", "C", "C", "C", "C", "C", "C", "H", "H", "H", "H", "H", "H", "H", "H", "H", "H", "Si", "Si", "Co", "Co", "Si", "Si", "Si", "Si", "Co", "Co", "Si", "Si", "Si", "Si", "Co", "Co", "Si", "Si", "Si", "Si", "Co", "Co", "Si", "Si", "Si", "Si", "Co", "Co", "Si", "Si", "Si", "Si"], "cartesian_positions_angstrom": [[-4.848, -1.997, -14.367], [-3.585, 1.522, -14.357], [-0.667, -1.377, -14.033], [-1.936, -4.921, -14.01], [-5.993, -3.618, -13.18], [-4.734, -0.058, -13.093], [-1.815, -2.969, -12.77], [-3.051, -6.54, -12.768], [-3.922, -2.262, -12.276], [-2.673, 1.252, -12.264], [-1.687, -1.018, -11.8], [-3.02, -4.558, -11.777], [-5.045, -3.896, -11.204], [-5.025, -4.131, -9.086], [-3.779, 1.453, -9.068], [-3.777, -5.654, -9.062], [-5.039, 2.988, -9.07], [-2.507, -0.564, -9.07], [-3.759, -2.086, -9.066], [-5.034, -0.568, -9.072], [-1.258, -2.1, -9.068], [-6.296, -2.093, -9.071], [-2.512, -4.122, -9.065], [-2.516, -7.103, -8.151], [-3.776, 0.868, -8.146], [-1.256, -2.687, -8.148], [-5.036, 0.018, -8.151], [-2.514, 0.021, -8.147], [-6.296, -2.684, -8.152], [-3.766, -2.68, -8.15], [-5.03, -3.526, -8.148], [-1.255, 0.872, -8.146], [-2.512, -3.538, -8.141], [-3.778, 1.788, -6.924], [-5.035, -4.452, -6.922], [-2.514, -0.892, -6.918], [-1.256, -1.777, -6.918], [-5.036, 2.671, -6.919], [-3.775, -5.334, -6.918], [-6.29, -1.774, -6.918], [-5.03, -0.892, -6.918], [-3.773, -1.776, -6.913], [-2.515, -4.453, -6.914], [-2.518, -7.116, -5.662], [-3.775, 0.89, -5.666], [-6.293, -2.669, -5.66], [-5.032, -3.555, -5.656], [-1.26, -2.671, -5.661], [-3.773, -2.669, -5.656], [-1.258, 0.892, -5.657], [-2.518, -3.56, -5.654], [-2.515, 0.004, -5.661], [-5.036, 0.004, -5.659], [-5.033, -4.453, -4.404], [-2.516, -4.451, -4.402], [-3.778, 1.783, -4.408], [-5.036, 2.675, -4.407], [-6.292, -1.776, -4.402], [-1.258, -1.777, -4.406], [-3.775, -5.338, -4.403], [-3.773, -1.774, -4.402], [-2.514, -0.885, -4.406], [-5.033, -0.889, -4.405], [-2.518, 0.0, -3.147], [-3.777, -2.67, -3.147], [-5.036, -3.561, -3.147], [-3.777, 0.89, -3.147], [0.0, 0.0, -3.147], [-1.259, -2.67, -3.147], [-2.518, -3.561, -3.147], [-1.259, 0.89, -3.147], [-5.036, 0.0, -3.147], [-6.294, -2.67, -3.147], [-3.777, -5.341, -1.888], [-2.518, -0.89, -1.888], [-3.777, -1.78, -1.888], [-5.036, -4.451, -1.888], [-6.294, -1.78, -1.888], [-5.036, 2.67, -1.888], [-1.259, -1.78, -1.888], [-2.518, -4.451, -1.888], [-3.777, 1.78, -1.888], [-5.036, -0.89, -1.888], [-2.518, -3.561, -0.629], [-1.259, 0.89, -0.629], [-2.518, 0.0, -0.629], [-3.777, -2.67, -0.629], [-5.036, 0.0, -0.629], [-6.294, -2.67, -0.629], [0.0, 0.0, -0.629], [-1.259, -2.67, -0.629], [-5.036, -3.561, -0.629], [-3.777, 0.89, -0.629], [-1.259, -1.78, 0.629], [-2.518, -4.451, 0.629], [-3.777, -5.341, 0.629], [-2.518, -0.89, 0.629], [-3.777, 1.78, 0.629], [-5.036, -0.89, 0.629], [-6.294, -1.78, 0.629], [-5.036, 2.67, 0.629], [-3.777, -1.78, 0.629], [-5.036, -4.451, 0.629], [0.0, 0.0, 1.888], [-1.259, -2.67, 1.888], [-2.518, -3.561, 1.888], [-1.259, 0.89, 1.888], [-5.036, -3.561, 1.888], [-3.777, 0.89, 1.888], [-5.036, 0.0, 1.888], [-6.294, -2.67, 1.888], [-2.518, 0.0, 1.888], [-3.777, -2.67, 1.888], [-6.294, -1.78, 3.147], [-5.036, 2.67, 3.147], [-1.259, -1.78, 3.147], [-2.518, -4.451, 3.147], [-3.777, -1.78, 3.147], [-5.036, -4.451, 3.147], [-3.777, 1.78, 3.147], [-5.036, -0.89, 3.147], [-3.777, -5.341, 3.147], [-2.518, -0.89, 3.147], [-1.259, -2.672, 4.405], [-5.035, 0.0, 4.408], [-6.293, -2.67, 4.404], [-2.519, -0.001, 4.406], [-3.774, 0.89, 4.403], [-5.036, -3.561, 4.406], [-2.52, -3.562, 4.405], [-3.775, -2.67, 4.407], [-2.519, -7.12, 4.405], [-3.776, -6.23, 4.407], [-5.032, -0.89, 5.666], [-6.292, -1.781, 5.662], [-1.261, -1.785, 5.665], [-3.779, 1.78, 5.661], [-3.775, -1.781, 5.666], [-2.515, -0.888, 5.667], [-5.034, -4.45, 5.666], [-2.515, -4.452, 5.664], [-5.038, 2.669, 5.663], [-3.777, -5.342, 5.667], [-3.773, -2.669, 6.925], [-6.29, -2.671, 6.921], [-3.778, 0.892, 6.921], [-2.517, -3.564, 6.925], [-1.257, -2.669, 6.924], [-7.555, -3.563, 6.922], [-2.518, 0.0, 6.929], [-5.031, -3.563, 6.927], [-1.257, 0.892, 6.925], [-5.037, -0.002, 6.923], [-6.292, -1.778, 8.184], [-1.262, -1.775, 8.183], [-5.034, 2.664, 8.182], [-2.515, -4.457, 8.187], [-2.519, -0.895, 8.188], [-5.032, -4.459, 8.186], [-3.775, 1.784, 8.184], [-3.775, -1.778, 8.187], [-5.032, -0.895, 8.182], [-3.775, -5.337, 8.186], [-1.258, -2.689, 9.411], [-6.29, -2.692, 9.412], [-2.516, -7.104, 9.413], [-2.514, -3.544, 9.416], [-5.031, -3.546, 9.416], [-5.036, 0.016, 9.415], [-3.773, -2.688, 9.421], [-1.258, 0.868, 9.414], [-2.517, 0.016, 9.418], [-3.775, 0.873, 9.416], [-1.254, -2.105, 10.333], [-6.293, -2.106, 10.333], [-5.035, 2.987, 10.332], [-3.776, -2.095, 10.342], [-2.515, -0.573, 10.338], [-3.776, -5.662, 10.336], [-3.777, 1.462, 10.337], [-5.031, -4.132, 10.338], [-5.043, -0.566, 10.339], [-2.508, -4.13, 10.338], [-5.674, 1.137, 13.158], [-6.929, -2.428, 13.16], [-4.011, -5.366, 13.254], [-2.754, -1.793, 13.253], [-4.897, -1.128, 13.685], [-6.154, -4.692, 13.68], [-2.598, 0.143, 14.276], [-3.852, -3.42, 14.261], [-4.677, 0.798, 15.187], [-5.926, -2.772, 15.187], [-1.88, -2.087, 15.345], [-3.133, -5.651, 15.346], [-4.732, 2.802, 16.286], [-5.998, -0.759, 16.276], [-3.183, -3.645, 16.459], [-1.915, -0.085, 16.468], [-3.958, 0.561, 17.279], [-5.219, -3.001, 17.281], [-2.988, -1.713, 17.775], [-4.246, -5.274, 17.772], [-6.35, -4.611, 18.424], [-5.099, -1.05, 18.404], [-2.214, -3.944, 18.649], [-0.954, -0.382, 18.652], [-6.256, -2.644, 19.574], [-4.982, 0.91, 19.575], [-2.083, -1.983, 19.887], [-3.353, -5.542, 19.887], [-5.443, -4.892, 20.496], [-4.186, -1.332, 20.473], [-1.903, -0.046, 21.131], [-3.173, -3.605, 21.127]]}}, {"contact_face": "(100)", "contact_strains_percent": [0.5, -5.3], "area_angstrom2": 53.8, "formula": "C168H24Co20Si40", "electron_barrier_eV": 4.66, "hole_barrier_eV": 0.63, "interface_energy_J_per_m2": 1.55, "k_mesh": [6, 4, 1], "largest_force_eV_per_angstrom": 0.174, "relaxation_settled": true, "thickest_mixed_layer_angstrom": 0.0, "contact_atoms": 60, "contact_atoms_over_3.6_angstrom_from_the_semiconductors": 56, "structure_from_the_learned_potential": {"lattice_angstrom": [[5.035, 0.0, 0.0], [0.0, 10.682, 0.0], [2.517, -5.301, 35.155]], "species": ["Co", "Co", "Co", "Co", "Si", "Si", "Si", "Si", "Si", "Si", "Si", "Si", "Co", "Co", "H", "H", "H", "H", "H", "H", "H", "H", "H", "H", "H", "H", "C", "C", "C", "C", "C", "C", "C", "C", "C", "C", "C", "C", "C", "C", "C", "C", "C", "C", "C", "C", "C", "C", "C", "C", "C", "C", "C", "C", "C", "C", "C", "C", "C", "C", "C", "C", "C", "C", "C", "C", "C", "C", "C", "C", "C", "C", "C", "C", "C", "C", "C", "C", "C", "C", "C", "C", "C", "C", "C", "C", "C", "C", "C", "C", "C", "C", "C", "C", "C", "C", "C", "C", "C", "C", "C", "C", "C", "C", "C", "C", "C", "C", "C", "C", "C", "C", "C", "C", "C", "C", "C", "C", "C", "C", "C", "C", "C", "C", "C", "C", "C", "C", "C", "C", "C", "C", "C", "C", "C", "C", "C", "C", "C", "C", "C", "C", "C", "C", "C", "C", "C", "C", "C", "C", "C", "C", "C", "C", "C", "C", "C", "C", "C", "C", "C", "C", "C", "C", "C", "C", "C", "C", "C", "C", "C", "C", "C", "C", "C", "C", "C", "C", "C", "C", "C", "C", "C", "C", "C", "C", "C", "C", "C", "C", "C", "C", "C", "C", "H", "H", "H", "H", "H", "H", "H", "H", "H", "H", "H", "H", "Co", "Co", "Si", "Si", "Si", "Si", "Si", "Si", "Si", "Si", "Co", "Co", "Co", "Co", "Si", "Si", "Si", "Si", "Si", "Si", "Si", "Si", "Co", "Co", "Co", "Co", "Si", "Si", "Si", "Si", "Si", "Si", "Si", "Si", "Co", "Co", "Co", "Co", "Si", "Si", "Si", "Si", "Si", "Si", "Si", "Si"], "cartesian_positions_angstrom": [[1.837, 3.972, -12.26], [1.838, 9.312, -12.255], [4.357, 6.647, -12.169], [4.355, 1.3, -12.173], [3.081, 5.291, -10.882], [3.084, 10.634, -10.88], [0.591, 10.631, -10.881], [0.592, 2.655, -10.882], [0.59, 5.291, -10.878], [3.079, 7.996, -10.878], [0.59, 7.997, -10.875], [3.083, 2.655, -10.882], [4.353, 9.314, -9.596], [4.356, 3.972, -9.598], [1.242, 1.213, -7.825], [0.003, 3.243, -7.822], [-0.011, 6.79, -7.815], [2.492, 3.239, -7.812], [2.509, 6.791, -7.822], [3.76, 1.215, -7.825], [1.258, 4.767, -7.817], [3.752, 4.769, -7.823], [2.5, 10.373, -7.81], [1.256, 8.328, -7.809], [0.004, 10.393, -7.798], [3.755, 8.295, -7.803], [-0.01, 6.208, -6.889], [1.241, 1.797, -6.898], [2.499, 2.65, -6.89], [2.505, 6.212, -6.893], [1.25, 5.355, -6.894], [3.758, 1.799, -6.899], [2.503, 9.776, -6.893], [-0.019, 2.644, -6.881], [-0.012, 9.768, -6.884], [1.249, 8.919, -6.888], [3.761, 8.923, -6.886], [3.763, 5.366, -6.88], [-0.009, 3.569, -5.667], [1.249, 4.45, -5.661], [2.511, 7.126, -5.662], [5.029, 7.126, -5.661], [2.504, 3.566, -5.665], [3.765, 4.444, -5.662], [1.246, 0.886, -5.664], [2.506, 0.005, -5.663], [3.764, 0.887, -5.667], [5.023, 0.006, -5.66], [1.252, 8.008, -5.659], [3.77, 8.008, -5.658], [2.513, 6.23, -4.405], [5.029, 2.673, -4.406], [1.251, 1.78, -4.404], [3.772, 5.341, -4.402], [1.252, 5.343, -4.402], [-0.007, 6.232, -4.402], [1.254, 8.903, -4.401], [2.513, 2.67, -4.406], [-0.006, 9.791, -4.402], [3.771, 8.904, -4.399], [3.773, 1.778, -4.406], [2.513, 9.793, -4.404], [0.0, 7.121, -3.147], [3.777, 4.451, -3.147], [0.0, 0.0, -3.147], [3.777, 8.011, -3.147], [0.0, 3.561, -3.147], [3.777, 0.89, -3.147], [2.518, 7.121, -3.147], [1.259, 4.451, -3.147], [2.518, 0.0, -3.147], [1.259, 8.011, -3.147], [2.518, 3.561, -3.147], [1.259, 0.89, -3.147], [1.259, 8.902, -1.888], [0.0, 6.231, -1.888], [1.259, 1.78, -1.888], [0.0, 9.792, -1.888], [1.259, 5.341, -1.888], [0.0, 2.67, -1.888], [3.777, 8.902, -1.888], [2.518, 6.231, -1.888], [3.777, 1.78, -1.888], [2.518, 9.792, -1.888], [3.777, 5.341, -1.888], [2.518, 2.67, -1.888], [2.518, 0.0, -0.629], [1.259, 8.011, -0.629], [2.518, 3.561, -0.629], [1.259, 0.89, -0.629], [2.518, 7.121, -0.629], [1.259, 4.451, -0.629], [0.0, 0.0, -0.629], [3.777, 8.011, -0.629], [0.0, 3.561, -0.629], [3.777, 0.89, -0.629], [0.0, 7.121, -0.629], [3.777, 4.451, -0.629], [3.777, 1.78, 0.629], [2.518, 9.792, 0.629], [3.777, 5.341, 0.629], [2.518, 2.67, 0.629], [3.777, 8.902, 0.629], [2.518, 6.231, 0.629], [1.259, 1.78, 0.629], [0.0, 9.792, 0.629], [1.259, 5.341, 0.629], [0.0, 2.67, 0.629], [1.259, 8.902, 0.629], [0.0, 6.231, 0.629], [0.0, 3.561, 1.888], [3.777, 0.89, 1.888], [0.0, 7.121, 1.888], [3.777, 4.451, 1.888], [0.0, 0.0, 1.888], [3.777, 8.011, 1.888], [2.518, 3.561, 1.888], [1.259, 0.89, 1.888], [2.518, 7.121, 1.888], [1.259, 4.451, 1.888], [2.518, 0.0, 1.888], [1.259, 8.011, 1.888], [1.259, 5.341, 3.147], [0.0, 2.67, 3.147], [1.259, 8.902, 3.147], [0.0, 6.231, 3.147], [1.259, 1.78, 3.147], [0.0, 9.792, 3.147], [3.777, 5.341, 3.147], [2.518, 2.67, 3.147], [3.777, 8.902, 3.147], [2.518, 6.231, 3.147], [3.777, 1.78, 3.147], [2.518, 9.792, 3.147], [5.035, 7.122, 4.403], [2.517, 0.0, 4.404], [3.776, 4.452, 4.403], [3.777, 0.892, 4.405], [2.518, 7.121, 4.404], [1.259, 8.012, 4.404], [1.26, 4.45, 4.404], [3.776, 8.013, 4.405], [2.519, 3.559, 4.403], [-0.0, 3.562, 4.402], [0.0, 0.0, 4.405], [1.258, 0.892, 4.405], [3.774, 5.342, 5.662], [-0.003, 6.232, 5.661], [1.255, 5.341, 5.661], [0.002, 9.793, 5.663], [2.514, 6.231, 5.662], [2.519, 9.791, 5.663], [3.778, 1.782, 5.664], [2.518, 2.671, 5.66], [3.779, 8.904, 5.663], [1.259, 8.902, 5.664], [0.002, 2.672, 5.662], [1.26, 1.782, 5.663], [-0.003, 3.563, 6.92], [3.775, 4.452, 6.92], [2.518, 3.559, 6.92], [-0.0, 7.121, 6.921], [2.52, -0.002, 6.922], [1.258, 4.451, 6.919], [5.038, 0.002, 6.922], [3.777, 8.012, 6.92], [2.519, 7.12, 6.923], [3.777, 0.89, 6.922], [1.26, 8.01, 6.921], [1.262, 0.892, 6.922], [-0.004, 2.665, 8.178], [5.04, 6.228, 8.179], [1.262, 5.343, 8.179], [3.779, 5.348, 8.178], [2.519, 6.228, 8.182], [2.514, 2.666, 8.181], [2.514, 9.787, 8.182], [1.255, 8.905, 8.18], [3.773, 1.783, 8.181], [3.775, 8.908, 8.182], [1.254, 1.783, 8.183], [-0.002, 9.789, 8.183], [3.776, 7.988, 9.4], [3.774, 4.43, 9.401], [0.001, 3.584, 9.402], [1.263, 4.435, 9.408], [5.032, 0.028, 9.4], [1.26, 7.993, 9.407], [2.517, 3.577, 9.409], [-0.001, 7.142, 9.41], [2.512, 0.016, 9.411], [2.519, 7.138, 9.416], [3.77, 0.87, 9.412], [1.255, 0.874, 9.416], [3.763, 5.059, 10.315], [0.007, 2.955, 10.315], [2.508, 2.983, 10.328], [1.265, 5.03, 10.327], [1.269, 8.582, 10.329], [2.507, 10.108, 10.334], [5.035, 6.558, 10.336], [3.762, 8.583, 10.344], [2.522, 6.555, 10.343], [3.773, 1.452, 10.339], [0.012, 10.11, 10.342], [1.253, 1.456, 10.343], [4.35, 9.36, 12.106], [4.351, 4.015, 12.111], [3.078, 2.692, 13.386], [0.588, 8.039, 13.386], [3.076, 8.037, 13.386], [0.589, 5.333, 13.389], [3.082, 10.677, 13.396], [0.588, 2.699, 13.396], [0.586, 10.672, 13.398], [3.082, 5.332, 13.396], [4.355, 6.686, 14.676], [4.351, 1.348, 14.682], [1.836, 4.015, 14.766], [1.835, 9.356, 14.768], [3.104, 5.361, 16.104], [0.573, 2.671, 16.106], [3.102, 0.019, 16.105], [0.573, 8.011, 16.104], [3.103, 8.012, 16.104], [0.573, 5.362, 16.104], [3.101, 2.671, 16.108], [0.572, 0.02, 16.105], [4.355, 9.354, 17.462], [1.837, 6.684, 17.461], [4.355, 4.015, 17.462], [1.836, 1.342, 17.462], [0.58, 5.348, 18.834], [3.098, 2.682, 18.833], [0.579, 0.007, 18.834], [3.097, 8.023, 18.834], [0.579, 8.023, 18.834], [3.096, 5.348, 18.834], [0.579, 2.682, 18.834], [3.096, 0.006, 18.834], [1.837, 9.354, 20.205], [4.354, 6.683, 20.203], [1.837, 4.012, 20.204], [4.354, 1.342, 20.204], [3.092, 5.357, 21.562], [0.585, 2.668, 21.562], [3.091, 0.019, 21.563], [0.585, 8.008, 21.562], [3.09, 8.009, 21.562], [0.584, 5.358, 21.561], [3.091, 2.668, 21.562], [0.585, 0.019, 21.563]]}, "structure_relaxed_in_r2scan": {"lattice_angstrom": [[5.035, 0.0, 0.0], [0.0, 10.682, 0.0], [2.519, -5.282, 35.175]], "species": ["Co", "Co", "Co", "Co", "Si", "Si", "Si", "Si", "Si", "Si", "Si", "Si", "Co", "Co", "H", "H", "H", "H", "H", "H", "H", "H", "H", "H", "H", "H", "C", "C", "C", "C", "C", "C", "C", "C", "C", "C", "C", "C", "C", "C", "C", "C", "C", "C", "C", "C", "C", "C", "C", "C", "C", "C", "C", "C", "C", "C", "C", "C", "C", "C", "C", "C", "C", "C", "C", "C", "C", "C", "C", "C", "C", "C", "C", "C", "C", "C", "C", "C", "C", "C", "C", "C", "C", "C", "C", "C", "C", "C", "C", "C", "C", "C", "C", "C", "C", "C", "C", "C", "C", "C", "C", "C", "C", "C", "C", "C", "C", "C", "C", "C", "C", "C", "C", "C", "C", "C", "C", "C", "C", "C", "C", "C", "C", "C", "C", "C", "C", "C", "C", "C", "C", "C", "C", "C", "C", "C", "C", "C", "C", "C", "C", "C", "C", "C", "C", "C", "C", "C", "C", "C", "C", "C", "C", "C", "C", "C", "C", "C", "C", "C", "C", "C", "C", "C", "C", "C", "C", "C", "C", "C", "C", "C", "C", "C", "C", "C", "C", "C", "C", "C", "C", "C", "C", "C", "C", "C", "C", "C", "C", "C", "C", "C", "C", "C", "H", "H", "H", "H", "H", "H", "H", "H", "H", "H", "H", "H", "Co", "Co", "Si", "Si", "Si", "Si", "Si", "Si", "Si", "Si", "Co", "Co", "Co", "Co", "Si", "Si", "Si", "Si", "Si", "Si", "Si", "Si", "Co", "Co", "Co", "Co", "Si", "Si", "Si", "Si", "Si", "Si", "Si", "Si", "Co", "Co", "Co", "Co", "Si", "Si", "Si", "Si", "Si", "Si", "Si", "Si"], "cartesian_positions_angstrom": [[1.841, 3.965, -12.275], [1.842, 9.307, -12.269], [4.392, 6.64, -12.19], [4.327, 1.291, -12.195], [3.11, 5.273, -10.925], [3.054, 10.653, -10.831], [0.566, 10.609, -10.928], [0.572, 2.656, -10.926], [0.627, 5.307, -10.846], [3.117, 8.005, -10.924], [0.631, 7.962, -10.83], [3.057, 2.624, -10.848], [4.361, 9.308, -9.592], [4.36, 3.966, -9.607], [1.266, 1.216, -7.823], [0.02, 3.232, -7.832], [0.007, 6.8, -7.822], [2.518, 3.236, -7.823], [2.516, 6.8, -7.824], [3.776, 1.207, -7.82], [1.266, 4.775, -7.822], [3.768, 4.781, -7.834], [2.514, 10.368, -7.811], [1.273, 8.327, -7.81], [0.02, 10.377, -7.821], [3.762, 8.31, -7.818], [0.002, 6.215, -6.899], [1.26, 1.798, -6.899], [2.517, 2.652, -6.897], [2.517, 6.215, -6.902], [1.26, 5.36, -6.898], [3.775, 1.795, -6.899], [2.514, 9.776, -6.892], [-0.0, 2.642, -6.888], [0.0, 9.769, -6.895], [1.261, 8.919, -6.892], [3.773, 8.927, -6.893], [3.777, 5.369, -6.889], [0.002, 3.564, -5.67], [1.26, 4.449, -5.669], [2.516, 7.124, -5.668], [5.035, 7.127, -5.667], [2.516, 3.561, -5.668], [3.776, 4.444, -5.672], [1.259, 0.887, -5.665], [2.515, 0.002, -5.664], [3.774, 0.884, -5.667], [5.035, 0.005, -5.666], [1.258, 8.008, -5.665], [3.774, 8.006, -5.666], [2.518, 6.23, -4.406], [5.033, 2.669, -4.405], [1.257, 1.781, -4.404], [3.776, 5.34, -4.407], [1.257, 5.341, -4.406], [-0.002, 6.232, -4.407], [1.258, 8.898, -4.405], [2.517, 2.67, -4.406], [-0.001, 9.792, -4.405], [3.775, 8.9, -4.406], [3.776, 1.778, -4.406], [2.516, 9.794, -4.404], [0.0, 7.121, -3.147], [3.777, 4.451, -3.147], [0.0, 0.0, -3.147], [3.777, 8.011, -3.147], [0.0, 3.561, -3.147], [3.777, 0.89, -3.147], [2.518, 7.121, -3.147], [1.259, 4.451, -3.147], [2.518, 0.0, -3.147], [1.259, 8.011, -3.147], [2.518, 3.561, -3.147], [1.259, 0.89, -3.147], [1.259, 8.902, -1.888], [0.0, 6.231, -1.888], [1.259, 1.78, -1.888], [0.0, 9.792, -1.888], [1.259, 5.341, -1.888], [0.0, 2.67, -1.888], [3.777, 8.902, -1.888], [2.518, 6.231, -1.888], [3.777, 1.78, -1.888], [2.518, 9.792, -1.888], [3.777, 5.341, -1.888], [2.518, 2.67, -1.888], [2.518, 0.0, -0.629], [1.259, 8.011, -0.629], [2.518, 3.561, -0.629], [1.259, 0.89, -0.629], [2.518, 7.121, -0.629], [1.259, 4.451, -0.629], [0.0, 0.0, -0.629], [3.777, 8.011, -0.629], [0.0, 3.561, -0.629], [3.777, 0.89, -0.629], [0.0, 7.121, -0.629], [3.777, 4.451, -0.629], [3.777, 1.78, 0.629], [2.518, 9.792, 0.629], [3.777, 5.341, 0.629], [2.518, 2.67, 0.629], [3.777, 8.902, 0.629], [2.518, 6.231, 0.629], [1.259, 1.78, 0.629], [0.0, 9.792, 0.629], [1.259, 5.341, 0.629], [0.0, 2.67, 0.629], [1.259, 8.902, 0.629], [0.0, 6.231, 0.629], [0.0, 3.561, 1.888], [3.777, 0.89, 1.888], [0.0, 7.121, 1.888], [3.777, 4.451, 1.888], [0.0, 0.0, 1.888], [3.777, 8.011, 1.888], [2.518, 3.561, 1.888], [1.259, 0.89, 1.888], [2.518, 7.121, 1.888], [1.259, 4.451, 1.888], [2.518, 0.0, 1.888], [1.259, 8.011, 1.888], [1.259, 5.341, 3.147], [0.0, 2.67, 3.147], [1.259, 8.902, 3.147], [0.0, 6.231, 3.147], [1.259, 1.78, 3.147], [0.0, 9.792, 3.147], [3.777, 5.341, 3.147], [2.518, 2.67, 3.147], [3.777, 8.902, 3.147], [2.518, 6.231, 3.147], [3.777, 1.78, 3.147], [2.518, 9.792, 3.147], [5.037, 7.122, 4.403], [2.515, 0.001, 4.406], [3.779, 4.451, 4.404], [3.774, 0.891, 4.403], [2.519, 7.12, 4.404], [1.262, 8.011, 4.406], [1.259, 4.45, 4.404], [3.777, 8.012, 4.407], [2.519, 3.564, 4.403], [0.001, 3.562, 4.403], [-0.001, 0.002, 4.406], [1.258, 0.891, 4.403], [3.776, 5.342, 5.664], [0.001, 6.232, 5.662], [1.258, 5.34, 5.661], [0.001, 9.793, 5.665], [2.516, 6.231, 5.661], [2.518, 9.793, 5.665], [3.776, 1.78, 5.662], [2.519, 2.673, 5.66], [3.778, 8.904, 5.665], [1.26, 8.903, 5.663], [-0.0, 2.671, 5.662], [1.26, 1.78, 5.662], [0.002, 3.562, 6.922], [3.776, 4.451, 6.923], [2.516, 3.558, 6.921], [0.001, 7.121, 6.92], [2.517, 0.001, 6.923], [1.261, 4.455, 6.922], [5.035, 0.001, 6.924], [3.778, 8.008, 6.919], [2.52, 7.119, 6.92], [3.776, 0.892, 6.921], [1.261, 8.01, 6.921], [1.257, 0.892, 6.923], [0.0, 2.666, 8.183], [5.038, 6.23, 8.181], [1.259, 5.346, 8.18], [3.778, 5.349, 8.184], [2.517, 6.227, 8.18], [2.517, 2.665, 8.179], [2.518, 9.786, 8.181], [1.26, 8.906, 8.181], [3.776, 1.784, 8.181], [3.777, 8.905, 8.183], [1.258, 1.786, 8.181], [0.001, 9.786, 8.187], [3.777, 7.984, 9.401], [3.774, 4.422, 9.408], [0.006, 3.585, 9.412], [1.263, 4.437, 9.41], [5.034, 0.029, 9.403], [1.261, 7.997, 9.41], [2.512, 3.574, 9.409], [0.003, 7.14, 9.414], [2.515, 0.018, 9.404], [2.517, 7.138, 9.412], [3.772, 0.873, 9.411], [1.26, 0.874, 9.413], [3.751, 5.036, 10.333], [0.025, 2.98, 10.341], [2.504, 2.987, 10.331], [1.27, 5.026, 10.331], [1.262, 8.582, 10.335], [2.516, 10.112, 10.327], [5.046, 6.554, 10.335], [3.76, 8.574, 10.345], [2.519, 6.554, 10.334], [3.773, 1.458, 10.333], [0.02, 10.117, 10.345], [1.267, 1.459, 10.335], [4.362, 9.366, 12.102], [4.364, 4.022, 12.087], [3.056, 2.678, 13.325], [0.629, 8.024, 13.341], [3.113, 8.058, 13.42], [0.634, 5.369, 13.323], [3.059, 10.707, 13.343], [0.568, 2.721, 13.423], [0.574, 10.675, 13.421], [3.12, 5.324, 13.42], [4.394, 6.69, 14.683], [4.328, 1.358, 14.688], [1.844, 4.024, 14.762], [1.843, 9.366, 14.769], [3.119, 5.37, 16.093], [0.569, 2.68, 16.095], [3.098, 0.025, 16.107], [0.588, 8.023, 16.106], [3.12, 8.017, 16.092], [0.59, 5.363, 16.106], [3.097, 2.685, 16.108], [0.567, 0.031, 16.094], [4.36, 9.364, 17.45], [1.853, 6.695, 17.448], [4.361, 4.025, 17.451], [1.834, 1.354, 17.45], [0.584, 5.36, 18.834], [3.102, 2.689, 18.834], [0.584, 0.013, 18.834], [3.101, 8.035, 18.834], [0.584, 8.03, 18.834], [3.102, 5.355, 18.834], [0.584, 2.694, 18.834], [3.102, 0.018, 18.834], [1.842, 9.366, 20.218], [4.351, 6.695, 20.218], [1.843, 4.024, 20.217], [4.37, 1.354, 20.219], [3.086, 5.37, 21.573], [0.6, 2.679, 21.574], [3.105, 0.025, 21.562], [0.58, 8.024, 21.561], [3.084, 8.017, 21.574], [0.579, 5.364, 21.56], [3.107, 2.685, 21.562], [0.601, 0.032, 21.576]]}}, {"contact_face": "(100)", "contact_strains_percent": [0.5, -5.3], "area_angstrom2": 53.8, "formula": "C156H24Co18Si32", "electron_barrier_eV": 4.66, "hole_barrier_eV": 0.64, "interface_energy_J_per_m2": 1.73, "k_mesh": [4, 4, 1], "largest_force_eV_per_angstrom": 0.251, "relaxation_settled": true, "thickest_mixed_layer_angstrom": 0.0, "contact_atoms": 50, "contact_atoms_over_3.6_angstrom_from_the_semiconductors": 44, "structure_from_the_learned_potential": {"lattice_angstrom": [[0.0, 7.121, 0.0], [-7.553, 0.0, 0.0], [1.153, 0.15, 31.499]], "species": ["Co", "Co", "Co", "Co", "Si", "Si", "Si", "Si", "Si", "Si", "Si", "Si", "Co", "Co", "Co", "H", "H", "H", "H", "H", "H", "H", "H", "H", "H", "H", "H", "C", "C", "C", "C", "C", "C", "C", "C", "C", "C", "C", "C", "C", "C", "C", "C", "C", "C", "C", "C", "C", "C", "C", "C", "C", "C", "C", "C", "C", "C", "C", "C", "C", "C", "C", "C", "C", "C", "C", "C", "C", "C", "C", "C", "C", "C", "C", "C", "C", "C", "C", "C", "C", "C", "C", "C", "C", "C", "C", "C", "C", "C", "C", "C", "C", "C", "C", "C", "C", "C", "C", "C", "C", "C", "C", "C", "C", "C", "C", "C", "C", "C", "C", "C", "C", "C", "C", "C", "C", "C", "C", "C", "C", "C", "C", "C", "C", "C", "C", "C", "C", "C", "C", "C", "C", "C", "C", "C", "C", "C", "C", "C", "C", "C", "C", "C", "C", "C", "C", "C", "C", "C", "C", "C", "C", "C", "C", "C", "C", "C", "C", "C", "C", "C", "C", "C", "C", "C", "C", "C", "C", "C", "C", "C", "C", "C", "C", "C", "C", "C", "C", "C", "C", "C", "C", "C", "H", "H", "H", "H", "H", "H", "H", "H", "H", "H", "H", "H", "Co", "Co", "Co", "Si", "Si", "Si", "Si", "Si", "Si", "Si", "Si", "Co", "Co", "Co", "Co", "Si", "Si", "Si", "Si", "Si", "Si", "Si", "Si", "Co", "Co", "Co", "Co", "Si", "Si", "Si", "Si", "Si", "Si", "Si", "Si"], "cartesian_positions_angstrom": [[-6.882, 2.155, -12.366], [-3.131, 2.156, -12.362], [-6.88, 5.704, -12.365], [-3.131, 5.707, -12.364], [-5.006, 2.144, -11.069], [-1.226, 5.713, -11.072], [-1.226, 2.132, -11.067], [-5.005, 5.72, -11.063], [-6.91, 3.933, -10.963], [-3.09, 3.934, -10.969], [-6.897, 0.369, -10.943], [-3.11, 0.37, -10.939], [-1.226, 3.921, -9.732], [-5.006, 0.378, -9.72], [-1.226, 0.355, -9.716], [-7.547, 3.249, -7.814], [-1.257, 4.776, -7.826], [-3.768, 1.211, -7.816], [-5.036, 6.797, -7.826], [-7.548, 6.799, -7.819], [-6.298, 1.211, -7.816], [-6.292, 4.764, -7.818], [-3.774, 4.762, -7.813], [-1.257, 1.213, -7.823], [-2.522, 3.253, -7.815], [-2.518, 6.803, -7.816], [-5.034, 3.25, -7.821], [-3.776, 5.355, -6.895], [-6.296, 5.355, -6.899], [-7.555, 2.649, -6.889], [-3.781, 1.807, -6.889], [-5.037, 2.659, -6.9], [-2.52, 2.65, -6.893], [-6.294, 1.807, -6.889], [-7.553, 6.206, -6.889], [-1.26, 5.367, -6.881], [-5.036, 6.197, -6.883], [-2.52, 6.207, -6.888], [-1.26, 1.809, -6.882], [-7.553, -0.001, -5.664], [-7.552, 3.565, -5.665], [-3.777, 0.884, -5.669], [-6.296, 0.884, -5.668], [-5.037, 3.562, -5.666], [-1.259, 4.443, -5.664], [-2.519, 0.0, -5.662], [-5.036, 0.001, -5.668], [-2.521, 3.565, -5.667], [-6.294, 4.446, -5.666], [-1.259, 0.882, -5.668], [-3.779, 4.445, -5.663], [-5.035, 2.671, -4.405], [-7.555, 2.67, -4.405], [-7.554, 6.229, -4.402], [-3.776, 1.777, -4.408], [-2.519, 6.228, -4.402], [-6.296, 1.779, -4.407], [-2.519, 2.672, -4.405], [-1.259, 5.34, -4.405], [-1.261, 1.778, -4.406], [-6.296, 5.338, -4.407], [-3.778, 5.339, -4.404], [-5.037, 6.229, -4.403], [0.0, 0.0, -3.147], [-1.259, 4.451, -3.147], [0.0, 3.561, -3.147], [-1.259, 0.89, -3.147], [-5.036, 0.0, -3.147], [-6.294, 4.451, -3.147], [-5.036, 3.561, -3.147], [-6.294, 0.89, -3.147], [-2.518, 0.0, -3.147], [-3.777, 4.451, -3.147], [-2.518, 3.561, -3.147], [-3.777, 0.89, -3.147], [-6.294, 1.78, -1.888], [0.0, 6.231, -1.888], [-6.294, 5.341, -1.888], [0.0, 2.67, -1.888], [-3.777, 1.78, -1.888], [-5.036, 6.231, -1.888], [-3.777, 5.341, -1.888], [-5.036, 2.67, -1.888], [-1.259, 1.78, -1.888], [-2.518, 6.231, -1.888], [-1.259, 5.341, -1.888], [-2.518, 2.67, -1.888], [-5.036, 3.561, -0.629], [-6.294, 0.89, -0.629], [-5.036, 0.0, -0.629], [-6.294, 4.451, -0.629], [-2.518, 3.561, -0.629], [-3.777, 0.89, -0.629], [-2.518, 0.0, -0.629], [-3.777, 4.451, -0.629], [0.0, 3.561, -0.629], [-1.259, 0.89, -0.629], [0.0, 0.0, -0.629], [-1.259, 4.451, -0.629], [-3.777, 5.341, 0.629], [-5.036, 2.67, 0.629], [-3.777, 1.78, 0.629], [-5.036, 6.231, 0.629], [-1.259, 5.341, 0.629], [-2.518, 2.67, 0.629], [-1.259, 1.78, 0.629], [-2.518, 6.231, 0.629], [-6.294, 5.341, 0.629], [-7.553, 2.67, 0.629], [-6.294, 1.78, 0.629], [-7.553, 6.231, 0.629], [-2.518, 0.0, 1.888], [-3.777, 4.451, 1.888], [-2.518, 3.561, 1.888], [-3.777, 0.89, 1.888], [0.0, 0.0, 1.888], [-1.259, 4.451, 1.888], [0.0, 3.561, 1.888], [-1.259, 0.89, 1.888], [-5.036, 0.0, 1.888], [-6.294, 4.451, 1.888], [-5.036, 3.561, 1.888], [-6.294, 0.89, 1.888], [-1.259, 1.78, 3.147], [-2.518, 6.231, 3.147], [-1.259, 5.341, 3.147], [-2.518, 2.67, 3.147], [-6.294, 1.78, 3.147], [-7.553, 6.231, 3.147], [-6.294, 5.341, 3.147], [-7.553, 2.67, 3.147], [-3.777, 1.78, 3.147], [-5.036, 6.231, 3.147], [-3.777, 5.341, 3.147], [-5.036, 2.67, 3.147], [-0.0, 0.002, 4.4], [-6.294, 4.448, 4.4], [-0.002, 3.562, 4.404], [-6.295, 0.893, 4.404], [-5.034, 3.559, 4.405], [-2.517, 3.562, 4.406], [-1.26, 0.891, 4.406], [-5.037, 0.001, 4.404], [-3.776, 4.45, 4.403], [-3.776, 0.89, 4.408], [-1.26, 4.453, 4.403], [-2.517, -0.0, 4.404], [-7.554, 6.231, 5.658], [-2.517, 2.67, 5.661], [-0.003, 2.668, 5.658], [-5.034, 6.232, 5.664], [-6.293, 5.34, 5.66], [-5.035, 2.668, 5.662], [-1.262, 1.784, 5.66], [-1.263, 5.343, 5.659], [-6.296, 1.784, 5.662], [-3.774, 1.786, 5.662], [-3.776, 5.341, 5.661], [-2.52, 6.231, 5.659], [0.0, 0.01, 6.92], [-1.257, 4.445, 6.916], [-6.296, 4.445, 6.921], [-2.516, 3.565, 6.917], [-3.778, 4.444, 6.918], [-0.001, 3.562, 6.919], [-5.038, 3.564, 6.917], [-1.262, 0.889, 6.918], [-5.035, 0.006, 6.926], [-3.774, 0.888, 6.921], [-2.518, 0.0, 6.921], [-6.292, 0.889, 6.92], [-0.0, 6.208, 8.136], [-1.261, 5.364, 8.14], [0.0, 2.642, 8.136], [-6.294, 5.362, 8.146], [-3.777, 1.813, 8.139], [-5.033, 6.208, 8.149], [-1.261, 1.804, 8.144], [-3.776, 5.354, 8.151], [-6.294, 1.803, 8.144], [-5.036, 2.654, 8.15], [-2.518, 2.657, 8.151], [-2.522, 6.212, 8.151], [-6.291, 4.763, 9.071], [-7.549, 6.806, 9.076], [-2.523, 3.247, 9.071], [-5.024, 3.236, 9.075], [-3.773, 4.768, 9.074], [-1.258, 4.763, 9.067], [-6.297, 1.212, 9.074], [-1.262, 1.21, 9.077], [-0.003, 3.238, 9.078], [-2.509, 6.802, 9.081], [-5.038, 6.795, 9.084], [-3.774, 1.22, 9.087], [-0.071, 0.536, 10.96], [-3.853, 0.513, 10.967], [-0.071, 4.096, 10.977], [-1.956, 0.525, 12.183], [-5.742, 0.524, 12.189], [-5.761, 4.087, 12.217], [-1.932, 4.087, 12.219], [-3.849, 2.291, 12.311], [-3.851, 5.867, 12.319], [-0.072, 5.881, 12.316], [-0.07, 2.298, 12.314], [-1.976, 2.31, 13.606], [-5.722, 2.312, 13.609], [-1.976, 5.861, 13.612], [-5.726, 5.859, 13.615], [-0.072, 2.304, 14.928], [-3.847, 2.301, 14.947], [-0.073, 5.865, 14.932], [-3.848, 5.867, 14.95], [-5.737, 4.084, 15.063], [-1.962, 4.084, 15.06], [-5.737, 0.525, 15.054], [-1.962, 0.525, 15.053], [-3.851, 0.523, 16.374], [-0.075, 0.525, 16.373], [-3.851, 4.082, 16.374], [-0.076, 4.082, 16.374], [-5.737, 0.521, 17.695], [-1.962, 0.522, 17.695], [-5.737, 4.08, 17.687], [-1.962, 4.081, 17.688], [-3.85, 2.3, 17.801], [-0.074, 2.302, 17.819], [-3.85, 5.864, 17.8], [-0.073, 5.863, 17.816]]}, "structure_relaxed_in_r2scan": {"lattice_angstrom": [[0.0, 7.121, 0.0], [-7.553, 0.0, 0.0], [1.159, 0.1, 31.498]], "species": ["Co", "Co", "Co", "Co", "Si", "Si", "Si", "Si", "Si", "Si", "Si", "Si", "Co", "Co", "Co", "H", "H", "H", "H", "H", "H", "H", "H", "H", "H", "H", "H", "C", "C", "C", "C", "C", "C", "C", "C", "C", "C", "C", "C", "C", "C", "C", "C", "C", "C", "C", "C", "C", "C", "C", "C", "C", "C", "C", "C", "C", "C", "C", "C", "C", "C", "C", "C", "C", "C", "C", "C", "C", "C", "C", "C", "C", "C", "C", "C", "C", "C", "C", "C", "C", "C", "C", "C", "C", "C", "C", "C", "C", "C", "C", "C", "C", "C", "C", "C", "C", "C", "C", "C", "C", "C", "C", "C", "C", "C", "C", "C", "C", "C", "C", "C", "C", "C", "C", "C", "C", "C", "C", "C", "C", "C", "C", "C", "C", "C", "C", "C", "C", "C", "C", "C", "C", "C", "C", "C", "C", "C", "C", "C", "C", "C", "C", "C", "C", "C", "C", "C", "C", "C", "C", "C", "C", "C", "C", "C", "C", "C", "C", "C", "C", "C", "C", "C", "C", "C", "C", "C", "C", "C", "C", "C", "C", "C", "C", "C", "C", "C", "C", "C", "C", "C", "C", "C", "H", "H", "H", "H", "H", "H", "H", "H", "H", "H", "H", "H", "Co", "Co", "Co", "Si", "Si", "Si", "Si", "Si", "Si", "Si", "Si", "Co", "Co", "Co", "Co", "Si", "Si", "Si", "Si", "Si", "Si", "Si", "Si", "Co", "Co", "Co", "Co", "Si", "Si", "Si", "Si", "Si", "Si", "Si", "Si"], "cartesian_positions_angstrom": [[-6.884, 2.238, -12.392], [-3.13, 2.238, -12.392], [-6.883, 5.745, -12.39], [-3.131, 5.745, -12.391], [-5.007, 2.195, -11.119], [-1.23, 5.769, -11.114], [-1.23, 2.22, -11.114], [-5.006, 5.784, -11.114], [-6.829, 3.992, -10.81], [-3.185, 3.992, -10.81], [-6.907, 0.431, -10.9], [-3.107, 0.431, -10.9], [-1.23, 3.998, -9.748], [-5.007, 0.43, -9.737], [-1.23, 0.437, -9.727], [-7.544, 3.238, -7.825], [-1.259, 4.766, -7.825], [-3.772, 1.221, -7.829], [-5.034, 6.794, -7.836], [-7.54, 6.793, -7.825], [-6.301, 1.22, -7.832], [-6.303, 4.761, -7.821], [-3.776, 4.761, -7.823], [-1.256, 1.214, -7.826], [-2.526, 3.234, -7.827], [-2.53, 6.788, -7.825], [-5.037, 3.25, -7.817], [-3.78, 5.35, -6.903], [-6.296, 5.35, -6.902], [-7.551, 2.654, -6.894], [-3.781, 1.806, -6.896], [-5.037, 2.661, -6.898], [-2.521, 2.653, -6.894], [-6.293, 1.805, -6.899], [-7.551, 6.208, -6.893], [-1.261, 5.364, -6.888], [-5.037, 6.202, -6.893], [-2.524, 6.207, -6.891], [-1.259, 1.809, -6.887], [-7.553, 0.004, -5.668], [-7.555, 3.565, -5.664], [-3.776, 0.887, -5.672], [-6.296, 0.89, -5.672], [-5.034, 3.565, -5.664], [-1.262, 4.446, -5.667], [-2.517, 0.002, -5.665], [-5.037, 0.007, -5.673], [-2.52, 3.563, -5.664], [-6.295, 4.445, -5.667], [-1.259, 0.887, -5.667], [-3.776, 4.448, -5.664], [-5.034, 2.671, -4.406], [-7.553, 2.671, -4.405], [-7.552, 6.233, -4.406], [-3.777, 1.778, -4.406], [-2.518, 6.23, -4.404], [-6.293, 1.781, -4.406], [-2.519, 2.67, -4.405], [-1.257, 5.342, -4.405], [-1.259, 1.783, -4.403], [-6.293, 5.34, -4.407], [-3.779, 5.342, -4.405], [-5.036, 6.234, -4.408], [0.0, 0.0, -3.147], [-1.259, 4.451, -3.147], [0.0, 3.561, -3.147], [-1.259, 0.89, -3.147], [-5.036, 0.0, -3.147], [-6.294, 4.451, -3.147], [-5.036, 3.561, -3.147], [-6.294, 0.89, -3.147], [-2.518, 0.0, -3.147], [-3.777, 4.451, -3.147], [-2.518, 3.561, -3.147], [-3.777, 0.89, -3.147], [-6.294, 1.78, -1.888], [0.0, 6.231, -1.888], [-6.294, 5.341, -1.888], [0.0, 2.67, -1.888], [-3.777, 1.78, -1.888], [-5.036, 6.231, -1.888], [-3.777, 5.341, -1.888], [-5.036, 2.67, -1.888], [-1.259, 1.78, -1.888], [-2.518, 6.231, -1.888], [-1.259, 5.341, -1.888], [-2.518, 2.67, -1.888], [-5.036, 3.561, -0.629], [-6.294, 0.89, -0.629], [-5.036, 0.0, -0.629], [-6.294, 4.451, -0.629], [-2.518, 3.561, -0.629], [-3.777, 0.89, -0.629], [-2.518, 0.0, -0.629], [-3.777, 4.451, -0.629], [0.0, 3.561, -0.629], [-1.259, 0.89, -0.629], [0.0, 0.0, -0.629], [-1.259, 4.451, -0.629], [-3.777, 5.341, 0.629], [-5.036, 2.67, 0.629], [-3.777, 1.78, 0.629], [-5.036, 6.231, 0.629], [-1.259, 5.341, 0.629], [-2.518, 2.67, 0.629], [-1.259, 1.78, 0.629], [-2.518, 6.231, 0.629], [-6.294, 5.341, 0.629], [-7.553, 2.67, 0.629], [-6.294, 1.78, 0.629], [-7.553, 6.231, 0.629], [-2.518, 0.0, 1.888], [-3.777, 4.451, 1.888], [-2.518, 3.561, 1.888], [-3.777, 0.89, 1.888], [0.0, 0.0, 1.888], [-1.259, 4.451, 1.888], [0.0, 3.561, 1.888], [-1.259, 0.89, 1.888], [-5.036, 0.0, 1.888], [-6.294, 4.451, 1.888], [-5.036, 3.561, 1.888], [-6.294, 0.89, 1.888], [-1.259, 1.78, 3.147], [-2.518, 6.231, 3.147], [-1.259, 5.341, 3.147], [-2.518, 2.67, 3.147], [-6.294, 1.78, 3.147], [-7.553, 6.231, 3.147], [-6.294, 5.341, 3.147], [-7.553, 2.67, 3.147], [-3.777, 1.78, 3.147], [-5.036, 6.231, 3.147], [-3.777, 5.341, 3.147], [-5.036, 2.67, 3.147], [-0.002, -0.004, 4.41], [-6.292, 4.445, 4.403], [0.0, 3.557, 4.406], [-6.296, 0.889, 4.408], [-5.033, 3.557, 4.405], [-2.517, 3.559, 4.402], [-1.261, 0.889, 4.406], [-5.035, -0.001, 4.409], [-3.775, 4.445, 4.399], [-3.775, 0.89, 4.406], [-1.259, 4.446, 4.402], [-2.519, -0.003, 4.408], [-7.555, 6.225, 5.667], [-2.516, 2.676, 5.662], [0.001, 2.672, 5.666], [-5.035, 6.225, 5.665], [-6.295, 5.334, 5.663], [-5.035, 2.674, 5.665], [-1.259, 1.78, 5.665], [-1.261, 5.333, 5.663], [-6.293, 1.78, 5.667], [-3.775, 1.783, 5.665], [-3.776, 5.33, 5.66], [-2.519, 6.226, 5.664], [0.001, 0.004, 6.928], [-1.26, 4.447, 6.929], [-6.293, 4.448, 6.928], [-2.52, 3.563, 6.926], [-3.778, 4.447, 6.927], [0.0, 3.564, 6.932], [-5.035, 3.563, 6.927], [-1.258, 0.886, 6.929], [-5.034, -0.002, 6.93], [-3.777, 0.886, 6.931], [-2.518, 0.001, 6.927], [-6.292, 0.884, 6.928], [-0.003, 6.209, 8.151], [-1.262, 5.36, 8.159], [0.001, 2.647, 8.153], [-6.297, 5.361, 8.159], [-3.774, 1.808, 8.154], [-5.036, 6.205, 8.157], [-1.26, 1.799, 8.158], [-3.776, 5.353, 8.158], [-6.292, 1.798, 8.156], [-5.036, 2.655, 8.16], [-2.515, 2.66, 8.164], [-2.52, 6.21, 8.157], [-6.293, 4.778, 9.089], [-7.551, 6.801, 9.093], [-2.509, 3.243, 9.088], [-5.042, 3.242, 9.082], [-3.779, 4.761, 9.075], [-1.265, 4.777, 9.092], [-6.285, 1.213, 9.087], [-1.269, 1.212, 9.09], [0.005, 3.241, 9.091], [-2.511, 6.793, 9.09], [-5.051, 6.787, 9.092], [-3.768, 1.215, 9.096], [-0.073, 0.516, 10.988], [-3.85, 0.523, 11.001], [-0.073, 4.075, 10.986], [-1.949, 0.526, 12.167], [-5.75, 0.526, 12.167], [-5.666, 4.087, 12.035], [-2.033, 4.086, 12.036], [-3.849, 2.298, 12.365], [-3.848, 5.874, 12.369], [-0.072, 5.847, 12.363], [-0.073, 2.314, 12.364], [-1.972, 2.352, 13.64], [-5.726, 2.352, 13.64], [-1.97, 5.822, 13.641], [-5.726, 5.822, 13.641], [-0.072, 2.314, 14.947], [-3.849, 2.313, 14.965], [-0.071, 5.867, 14.946], [-3.848, 5.867, 14.964], [-5.739, 4.088, 15.101], [-1.957, 4.088, 15.101], [-5.745, 0.528, 15.013], [-1.951, 0.528, 15.014], [-3.848, 0.53, 16.364], [-0.071, 0.53, 16.365], [-3.848, 4.091, 16.382], [-0.071, 4.091, 16.382], [-5.745, 0.53, 17.713], [-1.951, 0.53, 17.714], [-5.739, 4.092, 17.669], [-1.957, 4.092, 17.669], [-3.848, 2.307, 17.782], [-0.072, 2.307, 17.801], [-3.848, 5.877, 17.782], [-0.071, 5.875, 17.802]]}}, {"contact_face": "(110)", "contact_strains_percent": [-5.3, -5.3], "area_angstrom2": 53.8, "formula": "C168H24Co21Si42", "electron_barrier_eV": 4.94, "hole_barrier_eV": 0.36, "interface_energy_J_per_m2": 0.88, "k_mesh": [4, 4, 1], "largest_force_eV_per_angstrom": 0.243, "relaxation_settled": true, "thickest_mixed_layer_angstrom": 0.0, "contact_atoms": 63, "contact_atoms_over_3.6_angstrom_from_the_semiconductors": 63, "structure_from_the_learned_potential": {"lattice_angstrom": [[5.035, 3.561, 0.0], [-5.035, 7.121, 0.0], [0.951, -1.422, 35.969]], "species": ["Co", "Co", "Co", "Si", "Si", "Si", "Si", "Si", "Si", "Si", "Si", "Co", "Co", "Co", "Si", "Si", "Si", "Si", "H", "H", "H", "H", "H", "H", "H", "H", "H", "H", "H", "H", "C", "C", "C", "C", "C", "C", "C", "C", "C", "C", "C", "C", "C", "C", "C", "C", "C", "C", "C", "C", "C", "C", "C", "C", "C", "C", "C", "C", "C", "C", "C", "C", "C", "C", "C", "C", "C", "C", "C", "C", "C", "C", "C", "C", "C", "C", "C", "C", "C", "C", "C", "C", "C", "C", "C", "C", "C", "C", "C", "C", "C", "C", "C", "C", "C", "C", "C", "C", "C", "C", "C", "C", "C", "C", "C", "C", "C", "C", "C", "C", "C", "C", "C", "C", "C", "C", "C", "C", "C", "C", "C", "C", "C", "C", "C", "C", "C", "C", "C", "C", "C", "C", "C", "C", "C", "C", "C", "C", "C", "C", "C", "C", "C", "C", "C", "C", "C", "C", "C", "C", "C", "C", "C", "C", "C", "C", "C", "C", "C", "C", "C", "C", "C", "C", "C", "C", "C", "C", "C", "C", "C", "C", "C", "C", "C", "C", "C", "C", "C", "C", "C", "C", "C", "C", "C", "C", "C", "C", "C", "C", "C", "C", "C", "C", "C", "C", "C", "C", "H", "H", "H", "H", "H", "H", "H", "H", "H", "H", "H", "H", "Si", "Si", "Si", "Si", "Co", "Co", "Co", "Si", "Si", "Si", "Si", "Si", "Si", "Si", "Si", "Co", "Co", "Co", "Co", "Co", "Co", "Si", "Si", "Si", "Si", "Si", "Si", "Co", "Co", "Co", "Si", "Si", "Si", "Si", "Si", "Si", "Co", "Co", "Co", "Si", "Si", "Si", "Si", "Si", "Si"], "cartesian_positions_angstrom": [[-0.911, 8.21, -14.16], [2.254, 6.816, -14.195], [0.682, 2.182, -14.075], [-0.662, 3.957, -14.074], [-3.029, 7.517, -14.05], [0.133, 6.254, -14.063], [1.213, 8.774, -14.045], [2.79, 2.833, -13.977], [3.614, 5.091, -13.949], [1.746, 5.684, -12.168], [-0.391, 9.351, -12.148], [-0.471, 5.166, -12.148], [3.196, 3.955, -12.076], [-3.206, 6.299, -12.134], [0.388, 1.007, -12.082], [0.972, 3.35, -12.086], [-2.441, 4.227, -12.115], [-1.233, 7.238, -12.09], [3.782, 5.023, -9.066], [-0.0, 6.539, -9.064], [1.262, 8.588, -9.068], [0.004, 10.103, -9.068], [2.522, 2.988, -9.068], [2.513, 6.546, -9.07], [-1.257, 8.583, -9.068], [1.267, 5.013, -9.068], [0.006, 2.983, -9.067], [1.255, 1.47, -9.071], [-1.258, 5.027, -9.069], [-2.518, 6.543, -9.07], [2.521, 3.578, -8.148], [1.262, 4.426, -8.146], [-1.26, 7.991, -8.15], [1.259, 7.991, -8.152], [3.779, 4.431, -8.147], [0.001, 3.577, -8.15], [-0.0, 7.139, -8.151], [-2.518, 3.578, -8.152], [-3.778, 7.996, -8.153], [0.001, 0.016, -8.151], [-2.52, 7.138, -8.152], [-1.258, 4.43, -8.152], [-1.261, 8.902, -6.922], [1.26, 5.341, -6.921], [-0.002, 9.786, -6.923], [-0.002, 2.665, -6.922], [-1.255, 5.342, -6.924], [1.257, 1.779, -6.918], [0.003, 6.228, -6.923], [2.516, 2.665, -6.919], [1.259, 8.905, -6.926], [-2.515, 6.225, -6.922], [-1.261, 1.78, -6.918], [2.518, 6.228, -6.922], [-5.035, 7.116, -5.662], [-3.777, 8.008, -5.658], [1.257, 4.447, -5.664], [-1.258, 8.011, -5.664], [-0.002, 3.556, -5.663], [2.516, 3.558, -5.661], [-2.515, 3.558, -5.663], [-2.516, 7.12, -5.665], [0.004, 7.122, -5.664], [1.264, 8.014, -5.666], [3.776, 4.446, -5.66], [-1.259, 4.452, -5.664], [2.517, 2.669, -4.404], [2.518, 6.231, -4.406], [1.258, 1.78, -4.404], [-0.002, 9.788, -4.403], [-1.258, 1.781, -4.405], [-1.261, 8.9, -4.406], [0.001, 2.671, -4.403], [1.26, 5.339, -4.408], [-2.515, 6.232, -4.407], [-3.775, 5.342, -4.406], [-1.256, 5.342, -4.406], [0.003, 6.232, -4.405], [-2.518, 7.121, -3.147], [1.259, 8.011, -3.147], [2.518, 3.561, -3.147], [-3.777, 8.011, -3.147], [0.0, 3.561, -3.147], [3.777, 4.451, -3.147], [0.0, 7.121, -3.147], [-1.259, 4.451, -3.147], [0.0, 0.0, -3.147], [-1.259, 8.011, -3.147], [-2.518, 3.561, -3.147], [1.259, 4.451, -3.147], [-1.259, 8.902, -1.888], [-2.518, 6.231, -1.888], [3.777, 5.341, -1.888], [2.518, 2.67, -1.888], [1.259, 5.341, -1.888], [0.0, 2.67, -1.888], [-3.777, 5.341, -1.888], [0.0, 6.231, -1.888], [1.259, 1.78, -1.888], [0.0, 9.792, -1.888], [-1.259, 5.341, -1.888], [2.518, 6.231, -1.888], [0.0, 0.0, -0.629], [-1.259, 8.011, -0.629], [0.0, 3.561, -0.629], [3.777, 4.451, -0.629], [-2.518, 3.561, -0.629], [1.259, 4.451, -0.629], [-2.518, 7.121, -0.629], [1.259, 8.011, -0.629], [2.518, 3.561, -0.629], [1.259, 0.89, -0.629], [0.0, 7.121, -0.629], [-1.259, 4.451, -0.629], [1.259, 1.78, 0.629], [0.0, 9.792, 0.629], [1.259, 5.341, 0.629], [0.0, 2.67, 0.629], [-1.259, 5.341, 0.629], [2.518, 6.231, 0.629], [-1.259, 8.902, 0.629], [-2.518, 6.231, 0.629], [-1.259, 1.78, 0.629], [2.518, 2.67, 0.629], [-3.777, 5.341, 0.629], [0.0, 6.231, 0.629], [2.518, 3.561, 1.888], [1.259, 0.89, 1.888], [-2.518, 3.561, 1.888], [1.259, 4.451, 1.888], [0.0, 7.121, 1.888], [-1.259, 4.451, 1.888], [0.0, 0.0, 1.888], [-1.259, 8.011, 1.888], [0.0, 3.561, 1.888], [3.777, 4.451, 1.888], [-2.518, 7.121, 1.888], [1.259, 8.011, 1.888], [-1.259, 1.78, 3.147], [2.518, 2.67, 3.147], [-1.259, 5.341, 3.147], [2.518, 6.231, 3.147], [-3.777, 5.341, 3.147], [0.0, 6.231, 3.147], [1.259, 1.78, 3.147], [0.0, 9.792, 3.147], [1.259, 5.341, 3.147], [0.0, 2.67, 3.147], [-1.259, 8.902, 3.147], [-2.518, 6.231, 3.147], [3.779, 4.45, 4.405], [-2.518, 3.56, 4.405], [-2.517, 7.12, 4.406], [-3.775, 8.01, 4.404], [1.26, 8.013, 4.407], [-1.259, 4.45, 4.405], [-1.259, 8.012, 4.405], [0.002, -0.001, 4.406], [0.0, 3.56, 4.406], [1.258, 4.452, 4.406], [0.0, 7.123, 4.404], [2.518, 3.562, 4.404], [-2.518, 6.233, 5.664], [1.259, 1.781, 5.66], [1.258, 5.342, 5.663], [2.516, 2.674, 5.663], [1.259, 8.904, 5.663], [3.778, 5.342, 5.661], [-1.262, 8.902, 5.663], [-0.002, 9.792, 5.664], [-1.26, 5.341, 5.661], [-0.001, 6.233, 5.662], [0.001, 2.672, 5.663], [2.519, 6.232, 5.663], [-2.519, 7.126, 6.923], [2.516, 3.567, 6.921], [-1.26, 8.01, 6.922], [1.256, 8.012, 6.92], [-0.0, 3.562, 6.922], [2.514, 7.126, 6.921], [-0.002, 7.124, 6.921], [1.256, 4.45, 6.921], [-0.002, 0.005, 6.922], [-3.778, 8.012, 6.92], [-1.259, 4.449, 6.919], [3.776, 4.451, 6.921], [-0.002, 9.777, 8.151], [-3.78, 5.361, 8.15], [-1.26, 8.923, 8.15], [2.518, 2.655, 8.148], [-2.519, 6.212, 8.15], [-0.001, 2.649, 8.15], [2.518, 6.213, 8.147], [-1.261, 5.358, 8.151], [-1.26, 1.797, 8.153], [1.26, 5.362, 8.148], [1.26, 1.799, 8.152], [-0.002, 6.209, 8.146], [-0.002, 10.371, 9.068], [-1.261, 8.328, 9.067], [1.256, 8.331, 9.069], [1.265, 1.206, 9.069], [1.263, 4.77, 9.068], [-2.519, 6.809, 9.065], [2.524, 3.249, 9.065], [-1.267, 4.767, 9.07], [3.782, 4.764, 9.071], [2.521, 6.803, 9.067], [0.005, 3.239, 9.07], [-0.008, 6.799, 9.066], [-3.695, 7.058, 12.144], [0.137, 7.61, 12.13], [-1.483, 3.159, 12.112], [2.964, 4.379, 12.114], [-0.628, 9.682, 12.178], [-2.924, 4.988, 12.167], [0.741, 3.768, 12.115], [2.194, 2.042, 12.19], [-0.704, 5.497, 12.171], [1.147, 4.891, 14.011], [0.326, 2.634, 13.989], [-2.31, 6.069, 14.075], [-1.231, 8.596, 14.097], [4.601, 3.767, 14.104], [1.934, 7.33, 14.082], [3.256, 5.543, 14.105], [-3.352, 8.029, 14.224], [-0.189, 6.638, 14.193], [-0.858, 9.716, 16.066], [-2.644, 4.937, 16.029], [0.748, 3.728, 15.972], [2.062, 1.965, 16.162], [0.296, 7.826, 16.058], [-1.377, 3.115, 16.023], [2.866, 4.383, 16.004], [-3.801, 6.82, 16.089], [-0.515, 5.536, 16.111], [-3.403, 7.919, 18.06], [-0.074, 6.713, 18.001], [3.256, 5.506, 17.938], [4.555, 3.712, 18.042], [-2.189, 6.073, 18.002], [1.144, 4.866, 17.968], [0.336, 2.593, 17.96], [-1.29, 8.562, 18.035], [2.044, 7.352, 17.998], [-0.896, 9.698, 20.033], [-2.539, 4.927, 19.971], [0.712, 3.71, 19.937], [2.024, 1.921, 19.996], [0.369, 7.89, 19.893], [-1.379, 3.045, 19.911], [2.828, 4.34, 19.836], [-3.804, 6.749, 19.977], [-0.442, 5.599, 19.945]]}, "structure_relaxed_in_r2scan": {"lattice_angstrom": [[5.035, 3.561, 0.0], [-5.035, 7.121, 0.0], [0.93, -1.403, 36.025]], "species": ["Co", "Co", "Co", "Si", "Si", "Si", "Si", "Si", "Si", "Si", "Si", "Co", "Co", "Co", "Si", "Si", "Si", "Si", "H", "H", "H", "H", "H", "H", "H", "H", "H", "H", "H", "H", "C", "C", "C", "C", "C", "C", "C", "C", "C", "C", "C", "C", "C", "C", "C", "C", "C", "C", "C", "C", "C", "C", "C", "C", "C", "C", "C", "C", "C", "C", "C", "C", "C", "C", "C", "C", "C", "C", "C", "C", "C", "C", "C", "C", "C", "C", "C", "C", "C", "C", "C", "C", "C", "C", "C", "C", "C", "C", "C", "C", "C", "C", "C", "C", "C", "C", "C", "C", "C", "C", "C", "C", "C", "C", "C", "C", "C", "C", "C", "C", "C", "C", "C", "C", "C", "C", "C", "C", "C", "C", "C", "C", "C", "C", "C", "C", "C", "C", "C", "C", "C", "C", "C", "C", "C", "C", "C", "C", "C", "C", "C", "C", "C", "C", "C", "C", "C", "C", "C", "C", "C", "C", "C", "C", "C", "C", "C", "C", "C", "C", "C", "C", "C", "C", "C", "C", "C", "C", "C", "C", "C", "C", "C", "C", "C", "C", "C", "C", "C", "C", "C", "C", "C", "C", "C", "C", "C", "C", "C", "C", "C", "C", "C", "C", "C", "C", "C", "C", "H", "H", "H", "H", "H", "H", "H", "H", "H", "H", "H", "H", "Si", "Si", "Si", "Si", "Co", "Co", "Co", "Si", "Si", "Si", "Si", "Si", "Si", "Si", "Si", "Co", "Co", "Co", "Co", "Co", "Co", "Si", "Si", "Si", "Si", "Si", "Si", "Co", "Co", "Co", "Si", "Si", "Si", "Si", "Si", "Si", "Co", "Co", "Co", "Si", "Si", "Si", "Si", "Si", "Si"], "cartesian_positions_angstrom": [[-0.905, 8.192, -14.157], [2.25, 6.852, -14.178], [0.677, 2.18, -14.129], [-0.65, 3.965, -14.05], [-3.039, 7.516, -14.036], [0.132, 6.244, -14.045], [1.214, 8.799, -14.028], [2.804, 2.834, -14.025], [3.586, 5.099, -14.004], [1.757, 5.687, -12.165], [-0.408, 9.354, -12.147], [-0.455, 5.165, -12.114], [3.188, 3.956, -12.132], [-3.229, 6.313, -12.102], [0.37, 1.031, -12.098], [0.978, 3.326, -12.1], [-2.44, 4.233, -12.069], [-1.242, 7.246, -12.056], [3.779, 5.028, -9.071], [0.002, 6.547, -9.075], [1.257, 8.589, -9.077], [-0.005, 10.108, -9.075], [2.518, 2.989, -9.067], [2.513, 6.541, -9.069], [-1.252, 8.593, -9.072], [1.259, 5.024, -9.072], [0.0, 2.992, -9.074], [1.251, 1.471, -9.076], [-1.262, 5.027, -9.082], [-2.508, 6.547, -9.081], [2.514, 3.586, -8.152], [1.259, 4.434, -8.154], [-1.254, 7.995, -8.159], [1.259, 7.996, -8.161], [3.773, 4.432, -8.156], [0.0, 3.585, -8.157], [0.004, 7.142, -8.16], [-2.52, 3.583, -8.159], [-3.778, 7.997, -8.16], [-0.003, 0.02, -8.158], [-2.515, 7.141, -8.163], [-1.261, 4.437, -8.162], [-1.26, 8.906, -6.928], [1.258, 5.348, -6.928], [-0.0, 9.789, -6.925], [-0.001, 2.67, -6.927], [-1.257, 5.347, -6.93], [1.258, 1.786, -6.927], [0.001, 6.232, -6.928], [2.517, 2.667, -6.929], [1.259, 8.907, -6.931], [-2.518, 6.231, -6.93], [-1.26, 1.787, -6.928], [2.517, 6.231, -6.93], [-5.035, 7.123, -5.666], [-3.778, 8.014, -5.665], [1.257, 4.453, -5.667], [-1.257, 8.012, -5.665], [-0.001, 3.561, -5.665], [2.517, 3.56, -5.665], [-2.517, 3.562, -5.665], [-2.517, 7.123, -5.665], [0.0, 7.123, -5.667], [1.258, 8.014, -5.669], [3.778, 4.452, -5.666], [-1.259, 4.454, -5.669], [2.516, 2.669, -4.403], [2.519, 6.233, -4.406], [1.258, 1.78, -4.406], [-0.002, 9.792, -4.409], [-1.26, 1.783, -4.405], [-1.26, 8.903, -4.406], [-0.0, 2.67, -4.407], [1.261, 5.344, -4.406], [-2.518, 6.232, -4.406], [-3.777, 5.342, -4.406], [-1.257, 5.343, -4.408], [0.002, 6.234, -4.408], [-2.518, 7.121, -3.147], [1.259, 8.011, -3.147], [2.518, 3.561, -3.147], [-3.777, 8.011, -3.147], [0.0, 3.561, -3.147], [3.777, 4.451, -3.147], [0.0, 7.121, -3.147], [-1.259, 4.451, -3.147], [0.0, 0.0, -3.147], [-1.259, 8.011, -3.147], [-2.518, 3.561, -3.147], [1.259, 4.451, -3.147], [-1.259, 8.902, -1.888], [-2.518, 6.231, -1.888], [3.777, 5.341, -1.888], [2.518, 2.67, -1.888], [1.259, 5.341, -1.888], [0.0, 2.67, -1.888], [-3.777, 5.341, -1.888], [0.0, 6.231, -1.888], [1.259, 1.78, -1.888], [0.0, 9.792, -1.888], [-1.259, 5.341, -1.888], [2.518, 6.231, -1.888], [0.0, 0.0, -0.629], [-1.259, 8.011, -0.629], [0.0, 3.561, -0.629], [3.777, 4.451, -0.629], [-2.518, 3.561, -0.629], [1.259, 4.451, -0.629], [-2.518, 7.121, -0.629], [1.259, 8.011, -0.629], [2.518, 3.561, -0.629], [1.259, 0.89, -0.629], [0.0, 7.121, -0.629], [-1.259, 4.451, -0.629], [1.259, 1.78, 0.629], [0.0, 9.792, 0.629], [1.259, 5.341, 0.629], [0.0, 2.67, 0.629], [-1.259, 5.341, 0.629], [2.518, 6.231, 0.629], [-1.259, 8.902, 0.629], [-2.518, 6.231, 0.629], [-1.259, 1.78, 0.629], [2.518, 2.67, 0.629], [-3.777, 5.341, 0.629], [0.0, 6.231, 0.629], [2.518, 3.561, 1.888], [1.259, 0.89, 1.888], [-2.518, 3.561, 1.888], [1.259, 4.451, 1.888], [0.0, 7.121, 1.888], [-1.259, 4.451, 1.888], [0.0, 0.0, 1.888], [-1.259, 8.011, 1.888], [0.0, 3.561, 1.888], [3.777, 4.451, 1.888], [-2.518, 7.121, 1.888], [1.259, 8.011, 1.888], [-1.259, 1.78, 3.147], [2.518, 2.67, 3.147], [-1.259, 5.341, 3.147], [2.518, 6.231, 3.147], [-3.777, 5.341, 3.147], [0.0, 6.231, 3.147], [1.259, 1.78, 3.147], [0.0, 9.792, 3.147], [1.259, 5.341, 3.147], [0.0, 2.67, 3.147], [-1.259, 8.902, 3.147], [-2.518, 6.231, 3.147], [3.776, 4.449, 4.406], [-2.518, 3.561, 4.406], [-2.516, 7.121, 4.408], [-3.775, 8.01, 4.406], [1.259, 8.011, 4.406], [-1.259, 4.451, 4.407], [-1.258, 8.012, 4.406], [0.001, 0.0, 4.406], [0.001, 3.562, 4.407], [1.259, 4.451, 4.405], [0.001, 7.122, 4.406], [2.517, 3.561, 4.406], [-2.516, 6.231, 5.667], [1.26, 1.779, 5.667], [1.261, 5.34, 5.665], [2.517, 2.673, 5.668], [1.26, 8.902, 5.664], [3.777, 5.339, 5.665], [-1.26, 8.902, 5.666], [0.0, 9.793, 5.667], [-1.259, 5.339, 5.668], [0.0, 6.23, 5.664], [-0.0, 2.67, 5.665], [2.52, 6.231, 5.666], [-2.518, 7.123, 6.93], [2.518, 3.564, 6.932], [-1.26, 8.01, 6.929], [1.261, 8.008, 6.928], [0.002, 3.562, 6.93], [2.52, 7.122, 6.93], [-0.0, 7.123, 6.928], [1.259, 4.448, 6.929], [-0.0, 0.002, 6.932], [-3.776, 8.009, 6.931], [-1.258, 4.448, 6.931], [3.777, 4.449, 6.93], [-0.002, 9.771, 8.164], [-3.777, 5.362, 8.16], [-1.261, 8.921, 8.162], [2.518, 2.652, 8.163], [-2.516, 6.212, 8.161], [0.0, 2.649, 8.163], [2.519, 6.208, 8.158], [-1.256, 5.36, 8.16], [-1.259, 1.797, 8.163], [1.261, 5.361, 8.158], [1.261, 1.798, 8.165], [0.003, 6.208, 8.156], [-0.001, 10.361, 9.084], [-1.262, 8.335, 9.082], [1.26, 8.325, 9.075], [1.257, 1.206, 9.082], [1.259, 4.772, 9.077], [-2.517, 6.805, 9.077], [2.516, 3.241, 9.082], [-1.252, 4.768, 9.077], [3.78, 4.766, 9.079], [2.519, 6.8, 9.075], [-0.003, 3.247, 9.078], [0.011, 6.799, 9.073], [-3.691, 7.048, 12.071], [0.145, 7.598, 12.058], [-1.466, 3.13, 12.103], [2.96, 4.395, 12.103], [-0.642, 9.678, 12.117], [-2.903, 4.968, 12.105], [0.75, 3.765, 12.135], [2.181, 2.034, 12.168], [-0.689, 5.489, 12.148], [1.136, 4.887, 14.03], [0.353, 2.622, 14.008], [-2.309, 6.043, 14.031], [-1.228, 8.598, 14.049], [4.589, 3.756, 14.054], [1.944, 7.326, 14.039], [3.262, 5.54, 14.131], [-3.346, 7.989, 14.18], [-0.19, 6.65, 14.159], [-0.859, 9.706, 16.047], [-2.657, 4.937, 16.019], [0.744, 3.734, 16.005], [2.038, 1.961, 16.112], [0.281, 7.812, 16.045], [-1.392, 3.113, 16.042], [2.878, 4.386, 16.029], [-3.798, 6.826, 16.072], [-0.512, 5.543, 16.089], [-3.41, 7.923, 18.049], [-0.082, 6.719, 18.014], [3.247, 5.516, 17.979], [4.53, 3.71, 18.034], [-2.207, 6.065, 18.014], [1.125, 4.863, 17.993], [0.342, 2.608, 17.996], [-1.289, 8.576, 18.036], [2.044, 7.374, 18.014], [-0.908, 9.704, 20.025], [-2.542, 4.941, 20.009], [0.695, 3.733, 19.983], [1.993, 1.932, 20.0], [0.348, 7.896, 19.939], [-1.402, 3.052, 19.956], [2.834, 4.356, 19.915], [-3.807, 6.765, 19.986], [-0.446, 5.627, 19.983]]}}], "notes_on_the_results": {"notes": ["at hole barriers under 0.59 eV the Fermi level is inside r²SCAN's own valence band, whose holes may hold the barrier up", "the search could add or remove atoms at the chemical potentials given, as if from a reservoir, and the interface energy includes what that gained; had the two crystals been their only source, with pure elements left over, the same cells would give 1.41 J/m², or less if those elements reacted in turn"]}, "run_times": ["structure search with the learned potential PET-MAD, 5 runs (186 to 255 atoms): 1,657 to 2,455 s each on 16 vCPUs (AMD EPYC).", "r²SCAN relaxation in our DFT code, 4 runs (215 to 255 atoms): 229 to 549 s each on 16 vCPUs (AMD EPYC, Intel Xeon).", "r²SCAN single point in our DFT code, 4 runs (215 to 255 atoms): 525 to 2,115 s each on 16 vCPUs (Intel Xeon)."]}